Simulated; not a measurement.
{"formula": "Mn2Au3Zn", "space_group": "Cmmm", "property": "orbital make-up of the electronic states", "method": {"name": "r²SCAN, with Löwdin's projections of the states", "program": "our DFT code", "known_error": "In our tests on 61 crystals, our DFT code and VASP agreed within 0.05 eV on a centre and 1 point on a share nine times in ten, but another choice of orbitals often changes a share by 10 to 60% of itself, and typically moves a centre by 0.1 eV, or by 0.3 for an early metal's d and 0.7 for a metal's p."}, "notes": ["Our DFT code projects the states on free atoms' orbitals, made orthogonal by Löwdin's method, and our own script averages over energy, so counts and shares are approximate.", "A shell's centre is the mean energy of the middle 80% of its filled states, over all its element's atoms, and its marks are the means around their 10% and 90% points. Its count includes its share of the bonds, so a formally empty shell has one too.", "In our tests against measurement (in arXiv:1505.05245 and arXiv:2007.11150), r²SCAN put the d states of Zn and Cd 1.6 to 3.2 eV too high.", "Energies are from the Fermi level, and states are counted down to −12 eV, or −17 for Zn 3d. A shell may have gaps between its marks, so its centre is a mean and needn't be a level. Weight in a distant band can pull a mark far out, and the centre too.", "Densities of states are of both spins, and are converged to about 5%, except beside narrow peaks and in dips. Those at the Fermi level are averaged over about 0.1 eV, so beside a steep edge they take in its tail.", "These states are calculated without spin–orbit coupling, which would split Au 5d.", "The remaining notes are on the crystal's structure and ground state.", "A non-collinear magnetic order, of which none was calculated, may be lower.", "r²SCAN can give a metal moments that are too large, or that the real one lacks, and can choose the wrong order.", "r²SCAN's large moments on Mn made several metals' volumes over 5% too large in our tests."], "caution": "Some of these results are doubtful; see the notes after them.", "values": {"filled_shells": {"Mn 3d": {"electrons_per_atom": 5.5, "centre_eV": -3.52, "lower_mark_eV": -5.7, "upper_mark_eV": -2.0}, "Au 5d": {"electrons_per_atom": 9.7, "centre_eV": -5.14, "lower_mark_eV": -6.6, "upper_mark_eV": -3.3}, "Zn 3d": {"electrons_per_atom": 10.0, "centre_eV": -7.81, "lower_mark_eV": -8.0, "upper_mark_eV": -6.6}}, "states_at_the_fermi_level_per_eV_per_atom": 0.32, "mean_states_per_eV_per_atom_in_ranges_from_the_fermi_level": {"−1.5 to 0 eV": 0.32, "−0.3 to 0 eV": 0.32, "0 to 0.3 eV": 0.33, "0 to 1.5 eV": 0.48}, "shares_at_the_fermi_level_percent": {"Mn 3d": 32, "Au 5d": 9, "the rest": 59}, "states_at_the_fermi_level_per_eV_per_atom_of_its_element": {"Mn 3d": 0.31, "Au 5d": 0.06, "Zn 3d": 0.005}}, "structure": {"cell": {"a": 4.574, "b": 13.73, "c": 6.193}, "sites": [["Mn", "2a", 0, 0, 0], ["Mn", "2d", 0, 0, 0.5], ["Mn", "4i", 0, 0.3349, 0], ["Au", "4l", 0, 0.5, 0.2517], ["Au", "8n", 0, 0.1696, 0.2546], ["Zn", "4j", 0, 0.3374, 0.5]], "relaxed_in": "r²SCAN", "starting_structure": "a calculated one from the Alexandria database"}, "ground_state": {"method": "r²SCAN", "program": "our DFT code", "energy_above_hull_meV_per_atom": 6, "magnetic_order": "ferrimagnetic"}, "notes_on_the_results": {"notes": ["Within 1.5 eV of the Fermi level the density of states, per eV and atom and averaged over about 0.1 eV, is highest (0.79) at +1.30 eV. Within 1.5 eV of the Fermi level it is lowest (0.31) at the lower end of that range.", "The rest of the states lies in shells that aren't named, such as most elements' outer s, or in no orbital, as between the atoms. At the Fermi level it is so large that the named shells are a poor description. Most metals' empty p shells aren't projected on, so their neighbours' counts and shares take in part of that weight.", "The remaining notes are on the crystal's structure and ground state.", "The crystal's relaxation began in space group P2/m with 12 atoms in the primitive cell, and ended within 0.03 Å of the higher symmetry of space group Cmmm."]}, "run_times": {"this_property": ["Our DFT code, r²SCAN single point with density of states (12 atoms, 240 k-points, 1,650-point k-mesh for the density of states, spin-polarised): 2.7 min on 16 vCPUs (Intel Xeon)."]}}